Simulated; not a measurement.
{"formula": "Ba2AgGaN", "space_group": "P2_1/m", "property": "orbital make-up of the electronic states", "method": {"name": "r²SCAN+rVV10, with Löwdin's projections of the states", "program": "our DFT code", "known_error": "In our tests on 61 crystals, our DFT code and VASP agreed within 0.05 eV on a centre and 1 point on a share nine times in ten, but another choice of orbitals often changes a share by 10 to 60% of itself, and typically moves a centre by 0.1 eV, or by 0.3 for an early metal's d and 0.7 for a metal's p."}, "notes": ["Our DFT code projects the states on free atoms' orbitals, made orthogonal by Löwdin's method, and our own script averages over energy, so counts and shares are approximate.", "A shell's centre is the mean energy of the middle 80% of its filled states, over all its element's atoms, and its marks are the means around their 10% and 90% points. Its count includes its share of the bonds, so a formally empty shell has one too.", "What a shell has below the lowest energy that is counted, as in the 2s bands of N, O and F, is left out, so its count can be short.", "Energies are from the Fermi level, and states are counted down to −12 eV, or −17 for Ba 5p and Ga 4s. A shell may have gaps between its marks, so its centre is a mean and needn't be a level. Weight in a distant band can pull a mark far out, and the centre too.", "Densities of states are of both spins, and are converged to about 5%, except beside narrow peaks and in dips. Those at the Fermi level are averaged over about 0.1 eV, so beside a steep edge they take in its tail.", "The rest of the states lies in shells that aren't named, such as most elements' outer s, or in no orbital, as between the atoms. Most metals' empty p shells aren't projected on, so their neighbours' counts and shares take in part of that weight.", "The empty d shell of Ba is projected on for the shares, and not for the counts.", "The d shell of Ba is wide enough to take in part of the neighbours' states, so its weight at the Fermi level can be too high.", "These states are calculated without spin–orbit coupling, which would split Ba 5p."], "values": {"filled_shells": {"Ba 5p": {"electrons_per_atom": 5.9, "centre_eV": -13.71, "lower_mark_eV": -14.4, "upper_mark_eV": -12.9}, "Ag 4d": {"electrons_per_atom": 9.8, "centre_eV": -5.0, "lower_mark_eV": -5.4, "upper_mark_eV": -4.6}, "Ga 4s": {"electrons_per_atom": 1.5, "centre_eV": -5.75, "lower_mark_eV": -11.2, "upper_mark_eV": -1.1}, "Ga 4p": {"electrons_per_atom": 2.0, "centre_eV": -2.33, "lower_mark_eV": -5.0, "upper_mark_eV": -0.3}, "N 2p": {"electrons_per_atom": 4.5, "centre_eV": -2.51, "lower_mark_eV": -4.2, "upper_mark_eV": -1.4}}, "states_at_the_fermi_level_per_eV_per_atom": 0.42, "mean_states_per_eV_per_atom_in_ranges_from_the_fermi_level": {"−1.5 to 0 eV": 0.33, "−0.3 to 0 eV": 0.49, "0 to 0.3 eV": 0.45, "0 to 1.5 eV": 0.56}, "shares_at_the_fermi_level_percent": {"Ba 5d": 44, "Ga 4p": 19, "N 2p": 11, "Ga 4s": 3, "Ag 4d": 2, "the rest": 22}, "states_at_the_fermi_level_per_eV_per_atom_of_its_element": {"Ba 5d": 0.46, "Ag 4d": 0.033, "Ga 4s": 0.065, "Ga 4p": 0.39, "N 2p": 0.22}}, "structure": {"cell": {"a": 7.504, "b": 4.403, "c": 8.779, "beta": 110.75}, "sites": [["Ba", "2e", 0.1807, 0.25, 0.3837], ["Ba", "2e", 0.2012, 0.25, 0.9569], ["Ag", "2e", 0.642, 0.25, 0.3048], ["Ga", "2e", 0.5581, 0.25, 0.7232], ["N", "2e", 0.8227, 0.25, 0.8391]], "relaxed_in": "r²SCAN+rVV10", "starting_structure": "a calculated one from the Alexandria database"}, "ground_state": {"method": "r²SCAN+rVV10", "program": "our DFT code", "energy_above_hull_meV_per_atom": 71, "magnetic_order": "none"}, "notes_on_the_results": {"notes": ["Within 1.5 eV of the Fermi level the density of states, per eV and atom and averaged over about 0.1 eV, is highest (0.77) at +1.25 eV. Within 1.5 eV of the Fermi level it is lowest (0.15) at −1.40 eV."]}, "run_times": {"this_property": ["Our DFT code, r²SCAN+rVV10 single point with density of states, 2 runs (10 atoms, 200 k-points, 1,200-point k-mesh for the density of states): 44 to 51 s each on 16 vCPUs (AMD EPYC).", "Of these, the runs added for the analysis of the shells (methods run: r²SCAN+rVV10) used 14 vCPU-minutes.", "Of these, the runs added for the analysis of the Fermi level (methods run: r²SCAN+rVV10) used 12 vCPU-minutes.", "A calculation may also rest on runs that weren't added for it."]}}